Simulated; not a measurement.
{"conductor": "MoP (WC type)", "space_group": "P-6m2 (187)", "shape": "a free-standing wire along [0001]", "atoms_in_the_bare_cut's_repeat": "Mo21P21", "nominal_diameter_nm_at_r²SCAN's_lattice": 1.56, "series": ["The wires of MoP (WC type) along [0001]"], "about": "The ballistic conductance counts the channels that are open along the current, with the atoms at rest. It's the most that this perfect periodic structure could pass, with ideal contacts, and isn't a resistivity: a real line conducts far less once it's longer than a mean free path, and roughness can scatter its surface's states most.", "method": "Plane-wave PAW DFT in VASP, in r²SCAN, PBEsol, RPBE and PBEsol+SOC, at 450 eV, with the datasets P and Mo_pv, about 11 Å of vacuum and no dipole correction. The structure is r²SCAN's, and in PBEsol and RPBE it's scaled evenly to that method's own bulk volume, without being relaxed again. PBEsol+SOC adds spin–orbit coupling to PBEsol's converged potential from a run with no spin, without further self-consistency. The self-consistent run, which gives the work function, has a Gaussian smearing of 0.06 eV, and k-points that span 60 Å or more. In its fixed potential we took the bands and their slopes at 60 k-points in r²SCAN, on a mesh that is 3 times as fine near the Fermi level. Our own script then continued each level linearly across its cell of that mesh, found the chemical potential at 300 K, and averaged the number of open channels over the electrons' energies. The bulk's values are calculated likewise, along the same direction. The nominal diameter and cross-section are those of a cylinder that holds the conductor's atoms at the bulk's mean volume for an atom. The excess energy is at 0 K, over as much of the bulk crystal as its atoms make. 1 fΩ m² is 10⁻¹⁵ Ω m², and one quantum is 77.5 µS.", "structure_found_by": "Of the round cuts of about this diameter through the crystal, we took the one that breaks the fewest bonds for its girth and keeps near the formula, by a count of bonds and not by DFT. It keeps r²SCAN's bulk lattice along its axis, in the shortest repeat. PBEsol relaxed all its atoms, both as cut and from a shaken start with no symmetry. The shaken one ended no lower, to within 11 meV, so r²SCAN then relaxed the other. Longer repeats and other packings weren't searched, so it needn't be the lowest form, and a real wire might reconstruct or break up. r²SCAN's relaxation has 0.1 eV of smearing, and k-points that span 40 Å or more. With those it also tried a start with parallel moments and one with mixed signs. The cell is 0.024 eV lower with moments, so it was relaxed again with them, and the other methods start from those. Each method's final run also started from larger moments, whose state is taken, with no further relaxation, if it's over 3 meV lower. Another magnetic order may be lower still.", "tests": "Our sums gave free electrons' exact conductance within 1% in one, two and three dimensions, but they can miscount at a node or a small gap, usually upwards, unless the mesh there is very fine. Several metals' bulk conductances are within about 1% of those that a second code, our DFT code, gave by another method, and CoSi's and CuAl2's within 3%. A finer mesh moved most tested bulks' by at most about 1%. In six wires, of Cu, Ru, Mo, NiAl, CoSi and NbAs, a cutoff of 600 eV, 5 Å more vacuum or denser k-points in the self-consistent run moved r²SCAN's conductance by at most 1.3%, its excess energy by 0.2% and its work function by 0.09 eV (2%). Two other settings matter more. ", "lab_check": "The conductance hasn't been checked against measurements. The work functions missed our check, on 24 clean faces of ten elements, in films of 1.5 nm or more, against Derry, Kern and Worth's recommended values (as arXiv:1902.07811 quotes them). On average r²SCAN's were 0.28 eV (5.9%) off, PBEsol's 0.20 eV (4.2%) and RPBE's 0.41 eV (8.7%), mostly too low, where our mark was 5%. Their changes between faces were 38 to 43% off, against a mark of 35%, though about 89% had the right sign.", "doubts": ["Some of these results are doubtful; see the notes after them."], "results": {"r²SCAN": {"ballistic_conductance_along": {"[0001]": {"in_quanta_of_2e2_over_h": 10.3, "per_area_of_the_cross_section_per_fOhm_m2": 0.42, "the_bulk's_per_fOhm_m2": 0.734, "over_the_bulk's": 0.572, "quanta_with_the_chemical_potential_shifted_by_eV": {"-0.2": 14.5, "-0.1": 12.7, "+0.1": 10.9, "+0.2": 11.3}, "percent_in_the_up_spin": 54, "conductivity_over_the_bulk's_if_all_states_had_one_lifetime": 0.265}}, "density_of_states_at_the_chemical_potential_per_eV_and_atom_of_the_conductor": 0.483, "the_bulk's_density_of_states": 0.369, "work_function_eV": 4.53, "excess_energy_eV_per_atom": 0.553, "excess_energy_per_nominal_surface_J_m2": 2.39, "moments_in_the_atoms'_spheres_muB": {"least": -0.17, "most": 1.02, "sum": 1.75}}, "PBEsol": {"lengths_scaled_by": 0.993, "ballistic_conductance_along": {"[0001]": {"in_quanta_of_2e2_over_h": 14.4, "per_area_of_the_cross_section_per_fOhm_m2": 0.594, "the_bulk's_per_fOhm_m2": 0.758, "over_the_bulk's": 0.783, "quanta_with_the_chemical_potential_shifted_by_eV": {"-0.2": 15.4, "-0.1": 15.8, "+0.1": 11.3, "+0.2": 12.7}, "conductivity_over_the_bulk's_if_all_states_had_one_lifetime": 0.317}}, "density_of_states_at_the_chemical_potential_per_eV_and_atom_of_the_conductor": 0.771, "the_bulk's_density_of_states": 0.384, "work_function_eV": 4.65, "excess_energy_eV_per_atom": 0.582, "excess_energy_per_nominal_surface_J_m2": 2.55, "moments_in_the_atoms'_spheres_muB": "none"}, "RPBE": {"lengths_scaled_by": 1.0061, "ballistic_conductance_along": {"[0001]": {"in_quanta_of_2e2_over_h": 12.9, "per_area_of_the_cross_section_per_fOhm_m2": 0.517, "the_bulk's_per_fOhm_m2": 0.737, "over_the_bulk's": 0.702, "quanta_with_the_chemical_potential_shifted_by_eV": {"-0.2": 14.7, "-0.1": 15.6, "+0.1": 11.6, "+0.2": 12.3}, "percent_in_the_up_spin": 42, "conductivity_over_the_bulk's_if_all_states_had_one_lifetime": 0.286}}, "density_of_states_at_the_chemical_potential_per_eV_and_atom_of_the_conductor": 0.717, "the_bulk's_density_of_states": 0.408, "work_function_eV": 4.4, "excess_energy_eV_per_atom": 0.475, "excess_energy_per_nominal_surface_J_m2": 2.03, "moments_in_the_atoms'_spheres_muB": {"least": -0.03, "most": 0.36, "sum": 0.8}}, "PBEsol+SOC": {"lengths_scaled_by": 0.993, "ballistic_conductance_along": {"[0001]": {"in_quanta_of_2e2_over_h": 13.4, "per_area_of_the_cross_section_per_fOhm_m2": 0.551, "the_bulk's_per_fOhm_m2": 0.757, "over_the_bulk's": 0.728, "quanta_with_the_chemical_potential_shifted_by_eV": {"-0.2": 14.9, "-0.1": 15.2, "+0.1": 10.4, "+0.2": 11.6}, "conductivity_over_the_bulk's_if_all_states_had_one_lifetime": 0.284}}, "density_of_states_at_the_chemical_potential_per_eV_and_atom_of_the_conductor": 0.771, "the_bulk's_density_of_states": 0.385}}, "agreement_on_the_conductance_per_area": {"[0001]": {"range_across_methods_as_percent_of_their_mean": 33, "it_is": "below the bulk's in every method"}}, "inside_the_wire": {"about": "In r²SCAN. The shares of the conductance along [0001] weigh each state by its projections on the atoms' spheres, which favour d orbitals.", "a_bond_joins_atoms_of_the_ideal_cut_within_A": 2.94, "percent_of_the_bulk's_bonds_lost": 13, "mean_change_in_a_bond's_length_percent": -0.8, "widest_distance_across_between_nuclei_A": 15.0, "percent_of_atoms_that_lost_a_bond": 38, "percent_of_the_conductance_on_those": 49}, "structure_in_r²SCAN": {"repeat_A": [[3.1801, 0.0, 0.0]], "currents'_directions": {"[0001]": [1.0, 0.0, 0.0]}, "atoms_A": [["Mo", 0.0, 5.779, 10.929], ["P", 1.59, 7.382, 11.854], ["P", 1.59, 5.767, 9.055], ["Mo", 0.0, 8.985, 10.923], ["P", 1.59, 4.15, 11.856], ["Mo", 0.0, 7.377, 13.708], ["Mo", 0.0, 7.379, 8.095], ["P", 1.59, 8.975, 9.06], ["Mo", 0.0, 4.125, 13.731], ["P", 1.59, 5.758, 14.631], ["Mo", 0.0, 4.168, 8.08], ["P", 1.59, 10.602, 11.866], ["Mo", 0.0, 2.507, 10.958], ["P", 1.59, 9.002, 14.637], ["P", 1.59, 2.581, 9.082], ["Mo", 0.0, 10.645, 13.738], ["Mo", 0.0, 10.565, 8.138], ["P", 1.59, 7.39, 6.21], ["P", 1.59, 2.499, 14.683], ["Mo", 0.0, 5.755, 16.469], ["Mo", 0.0, 12.18, 10.931], ["P", 1.59, 4.155, 6.194], ["Mo", 0.0, 8.981, 16.471], ["P", 1.59, 0.867, 11.889], ["P", 1.59, 12.251, 9.024], ["Mo", 0.0, 5.775, 5.555], ["Mo", 0.0, 8.973, 5.534], ["P", 1.59, 10.619, 6.239], ["Mo", 0.0, 1.123, 13.611], ["P", 1.59, 7.365, 17.486], ["Mo", 0.0, 0.978, 8.156], ["P", 1.59, 12.284, 14.685], ["P", 1.59, 4.138, 17.466], ["Mo", 0.0, 2.704, 16.392], ["Mo", 0.0, 2.571, 5.529], ["P", 1.59, 13.91, 11.759], ["Mo", 0.0, -0.501, 10.85], ["P", 1.59, 10.563, 17.555], ["P", 1.59, 0.934, 6.253], ["Mo", 0.0, 13.62, 13.541], ["P", 1.59, -0.692, 9.07], ["Mo", 0.0, 11.961, 16.413]], "their_moments_muB": [0.02, 0.0, 0.0, 0.02, 0.0, 0.02, -0.01, 0.0, -0.01, 0.0, 0.01, 0.0, 0.01, 0.0, 0.0, -0.05, -0.01, 0.0, 0.0, -0.01, -0.08, 0.0, -0.08, 0.0, 0.01, -0.01, 0.16, 0.02, -0.01, 0.01, 0.02, -0.04, 0.02, 0.16, -0.15, 0.06, -0.15, 0.06, -0.01, 1.01, -0.01, 1.01]}, "notes_on_the_results": {"doubts": ["It has moments in r²SCAN, unlike the bulk in these runs. r²SCAN tends to overestimate a metal's moments, so they may be too large or spurious.", "The methods differ by over half on the largest moment, which is part of their spread.", "Its moments gain only 24 meV, on few k-points, and weren't checked on denser ones, which removed some such gains in other wires.", "PBEsol's state has some spin, which PBEsol+SOC leaves out, so their difference needn't have the size, or even the sign, of spin–orbit coupling's own effect."]}, "run_times": ["r²SCAN relaxation of a bulk crystal, in VASP, 2 runs (2 atoms): 23 to 80 s each on 16 vCPUs (AMD EPYC).", "r²SCAN bands of a bulk crystal, in VASP (2 atoms): 307 s on 16 vCPUs (AMD EPYC).", "PBEsol relaxation of a bulk crystal, in VASP, 2 runs (2 atoms): 12 to 25 s each on 16 vCPUs (AMD EPYC).", "PBEsol bands of a bulk crystal, in VASP (2 atoms): 85 s on 16 vCPUs (Intel Xeon).", "RPBE relaxation of a bulk crystal, in VASP, 2 runs (2 atoms): 9 to 28 s each on 16 vCPUs (AMD EPYC).", "RPBE bands of a bulk crystal, in VASP (2 atoms): 112 s on 16 vCPUs (AMD EPYC).", "PBEsol bands with spin–orbit coupling of a bulk crystal, in VASP (2 atoms): 344 s on 16 vCPUs (AMD EPYC).", "PBEsol relaxation of a wire, in VASP, 2 runs (42 atoms): 4,396 to 4,936 s each on 32 vCPUs (Intel Xeon).", "r²SCAN relaxation of a wire, in VASP, 2 runs (42 atoms): 2,098 to 3,105 s each on 32 vCPUs (Intel Xeon).", "r²SCAN single point of a wire, in VASP, 3 runs (42 atoms): 1,869 to 7,438 s each on 32 vCPUs (AMD EPYC, Intel Xeon).", "r²SCAN relaxation of a wire, in VASP, which ended unfinished, 2 runs (42 atoms): 5,641 to 6,096 s each on 32 vCPUs (Intel Xeon).", "r²SCAN bands of a wire, in VASP (42 atoms): 11,410 s on 32 vCPUs (AMD EPYC).", "r²SCAN single point of a bulk crystal, in VASP (2 atoms): 42 s on 16 vCPUs (AMD EPYC).", "PBEsol bands of a wire, in VASP (42 atoms): 9,417 s on 32 vCPUs (AMD EPYC).", "PBEsol single point of a wire, in VASP (42 atoms): 1,301 s on 32 vCPUs (AMD EPYC).", "PBEsol single point of a bulk crystal, in VASP (2 atoms): 14 s on 16 vCPUs (AMD EPYC).", "RPBE bands of a wire, in VASP (42 atoms): 6,785 s on 32 vCPUs (AMD EPYC).", "RPBE single point of a wire, in VASP (42 atoms): 2,065 s on 32 vCPUs (AMD EPYC).", "RPBE single point of a bulk crystal, in VASP (2 atoms): 13 s on 16 vCPUs (AMD EPYC).", "PBEsol bands with spin–orbit coupling of a wire, in VASP (42 atoms): 11,156 s on 32 vCPUs (AMD EPYC)."]}